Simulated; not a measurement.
{"conductor": "CoSi2 (fluorite)", "space_group": "Fm-3m (225)", "shape": "a free-standing (100) film with both faces ending in Si", "atoms_in_the_bare_cut's_repeat": "CoSi4", "nominal_thickness_nm_at_r²SCAN's_lattice": 0.44, "series": ["The (100) films of CoSi2 (fluorite) with both faces ending in Si"], "about": "The ballistic conductance counts the channels that are open along the current, with the atoms at rest. It's the most that this perfect periodic structure could pass, with ideal contacts, and isn't a resistivity: a real line conducts far less once it's longer than a mean free path, and roughness can scatter its surface's states most.", "method": "Plane-wave PAW DFT in VASP, in r²SCAN, PBEsol and RPBE, at 450 eV, with the datasets Si and Co, about 15 Å of vacuum and no dipole correction. The structure is r²SCAN's, and in PBEsol and RPBE it's scaled evenly to that method's own bulk volume, without being relaxed again. The self-consistent run, which gives the work function, has a Gaussian smearing of 0.06 eV, and k-points that span 60 Å or more. In its fixed potential we took the bands and their slopes at 234 k-points in r²SCAN, on a mesh that is 2 times as fine near the Fermi level. Our own script then continued each level linearly across its cell of that mesh, found the chemical potential at 300 K, and averaged the number of open channels over the electrons' energies. The bulk's values are calculated likewise, along the same direction. The nominal thickness is that of a layer that holds the conductor's atoms at the bulk's mean volume for an atom. The excess energy is at 0 K, over as much of the bulk crystal as its atoms make, with the rest as diamond Si. That is a lower bound, as the conductor may form a richer compound before it can stand beside that element. 1 fΩ m² is 10⁻¹⁵ Ω m², and one quantum is 77.5 µS.", "structure_found_by": "It's a flat cut through the crystal. It keeps r²SCAN's bulk lattice along its plane, in the shortest repeat. PBEsol relaxed all its atoms, both as cut and from a shaken start with no symmetry. The shaken one ended no lower, to within 4 meV, so r²SCAN then relaxed the other. Longer repeats and other packings weren't searched, so it needn't be the lowest form, and a real film might reconstruct or break up. r²SCAN's relaxation has 0.1 eV of smearing, and k-points that span 40 Å or more. With those it also tried a start with parallel moments. No moment of 0.1 μB stayed that lowers the cell by 3 meV, so the final runs start with no spin.", "tests": "Our sums gave free electrons' exact conductance within 1% in one, two and three dimensions, but they can miscount at a node or a small gap, usually upwards, unless the mesh there is very fine. Several metals' bulk conductances are within about 1% of those that a second code, our DFT code, gave by another method, and CoSi's and CuAl2's within 3%. A finer mesh moved most tested bulks' by at most about 1%. In seven films, of Cu, Ru, Mo, NiAl, MoP, CoSi and NbAs, a cutoff of 600 eV, 5 Å more vacuum, denser k-points or a finer mesh for the bands moved r²SCAN's conductance by at most 1.1%, its excess energy by 0.4% and its work function by 0.03 eV (0.7%). ", "lab_check": "The conductance hasn't been checked against measurements. The work functions missed our check, on 24 clean faces of ten elements, in films of 1.5 nm or more, against Derry, Kern and Worth's recommended values (as arXiv:1902.07811 quotes them). On average r²SCAN's were 0.28 eV (5.9%) off, PBEsol's 0.20 eV (4.2%) and RPBE's 0.41 eV (8.7%), mostly too low, where our mark was 5%. Their changes between faces were 38 to 43% off, against a mark of 35%, though about 89% had the right sign.", "results": {"r²SCAN": {"ballistic_conductance_along": {"[011]": {"in_quanta_of_2e2_over_h_per_nm_of_width": 7.59, "per_area_of_the_cross_section_per_fOhm_m2": 1.33, "the_bulk's_per_fOhm_m2": 0.799, "over_the_bulk's": 1.66, "quanta_with_the_chemical_potential_shifted_by_eV": {"-0.2": 7.85, "-0.1": 7.48, "+0.1": 8.0, "+0.2": 8.0}, "conductivity_over_the_bulk's_if_all_states_had_one_lifetime": 1.78}, "[001]": {"in_quanta_of_2e2_over_h_per_nm_of_width": 7.78, "per_area_of_the_cross_section_per_fOhm_m2": 1.36, "the_bulk's_per_fOhm_m2": 0.793, "over_the_bulk's": 1.72, "quanta_with_the_chemical_potential_shifted_by_eV": {"-0.2": 7.81, "-0.1": 7.59, "+0.1": 8.15, "+0.2": 8.1}, "conductivity_over_the_bulk's_if_all_states_had_one_lifetime": 1.78}}, "density_of_states_at_the_chemical_potential_per_eV_and_atom_of_the_conductor": 0.492, "the_bulk's_density_of_states": 0.32, "work_function_eV": 4.68, "excess_energy_eV_per_atom": 0.717, "excess_energy_per_nominal_surface_J_m2": 2.03}, "PBEsol": {"lengths_scaled_by": 0.9999, "ballistic_conductance_along": {"[011]": {"in_quanta_of_2e2_over_h_per_nm_of_width": 7.73, "per_area_of_the_cross_section_per_fOhm_m2": 1.35, "the_bulk's_per_fOhm_m2": 0.804, "over_the_bulk's": 1.68, "quanta_with_the_chemical_potential_shifted_by_eV": {"-0.2": 7.61, "-0.1": 7.75, "+0.1": 8.1, "+0.2": 7.99}, "conductivity_over_the_bulk's_if_all_states_had_one_lifetime": 1.74}, "[001]": {"in_quanta_of_2e2_over_h_per_nm_of_width": 7.78, "per_area_of_the_cross_section_per_fOhm_m2": 1.36, "the_bulk's_per_fOhm_m2": 0.806, "over_the_bulk's": 1.69, "quanta_with_the_chemical_potential_shifted_by_eV": {"-0.2": 7.62, "-0.1": 7.64, "+0.1": 8.11, "+0.2": 7.98}, "conductivity_over_the_bulk's_if_all_states_had_one_lifetime": 1.74}}, "density_of_states_at_the_chemical_potential_per_eV_and_atom_of_the_conductor": 0.566, "the_bulk's_density_of_states": 0.337, "work_function_eV": 4.66, "excess_energy_eV_per_atom": 0.648, "excess_energy_per_nominal_surface_J_m2": 1.84}, "RPBE": {"lengths_scaled_by": 1.0134, "ballistic_conductance_along": {"[011]": {"in_quanta_of_2e2_over_h_per_nm_of_width": 7.55, "per_area_of_the_cross_section_per_fOhm_m2": 1.3, "the_bulk's_per_fOhm_m2": 0.783, "over_the_bulk's": 1.67, "quanta_with_the_chemical_potential_shifted_by_eV": {"-0.2": 7.29, "-0.1": 7.73, "+0.1": 7.77, "+0.2": 7.96}, "conductivity_over_the_bulk's_if_all_states_had_one_lifetime": 1.73}, "[001]": {"in_quanta_of_2e2_over_h_per_nm_of_width": 7.54, "per_area_of_the_cross_section_per_fOhm_m2": 1.3, "the_bulk's_per_fOhm_m2": 0.787, "over_the_bulk's": 1.65, "quanta_with_the_chemical_potential_shifted_by_eV": {"-0.2": 7.42, "-0.1": 7.61, "+0.1": 7.81, "+0.2": 7.98}, "conductivity_over_the_bulk's_if_all_states_had_one_lifetime": 1.73}}, "density_of_states_at_the_chemical_potential_per_eV_and_atom_of_the_conductor": 0.561, "the_bulk's_density_of_states": 0.354, "work_function_eV": 4.53, "excess_energy_eV_per_atom": 0.596, "excess_energy_per_nominal_surface_J_m2": 1.65}}, "agreement_on_the_conductance_per_area": {"[011]": {"range_across_methods_as_percent_of_their_mean": 4, "it_is": "above the bulk's in every method"}, "[001]": {"range_across_methods_as_percent_of_their_mean": 4, "it_is": "above the bulk's in every method"}}, "inside_the_film": {"about": "In r²SCAN. The shares of the conductance along [011] weigh each state by its projections on the atoms' spheres, which favour d orbitals.", "layers": 3, "spacings_of_the_top_layers_in_the_bulk_and_here_A": [[1.328, 1.312], [1.328, 1.312]], "percent_of_the_conductance_by_layer_from_the_top": [["Si2", 23.2], ["Co", 53.5], ["Si2", 23.2]]}, "structure_in_r²SCAN": {"repeat_A": [[3.757, 0.0, 0.0], [0.0, 3.757, 0.0]], "currents'_directions": {"[011]": [1.0, 0.0, 0.0], "[001]": [0.707, 0.707, 0.0]}, "atoms_A": [["Si", 1.878, 0.0, 7.538], ["Si", 3.757, 1.878, 7.538], ["Co", 3.757, 0.0, 8.85], ["Si", 3.757, 1.878, 10.162], ["Si", 1.878, 0.0, 10.162]]}, "run_times": ["r²SCAN relaxation of a bulk crystal, in VASP, 4 runs (2 to 3 atoms): 14 to 49 s each on 16 vCPUs (AMD EPYC, Intel Xeon).", "r²SCAN bands of a bulk crystal, in VASP (3 atoms): 301 s on 32 vCPUs (AMD EPYC).", "PBEsol relaxation of a bulk crystal, in VASP, 4 runs (2 to 3 atoms): 5 to 26 s each on 16 vCPUs (AMD EPYC, Intel Xeon).", "PBEsol bands of a bulk crystal, in VASP (3 atoms): 138 s on 32 vCPUs (AMD EPYC).", "RPBE relaxation of a bulk crystal, in VASP, 4 runs (2 to 3 atoms): 9 to 20 s each on 16 vCPUs (AMD EPYC, Intel Xeon).", "RPBE bands of a bulk crystal, in VASP (3 atoms): 169 s on 32 vCPUs (AMD EPYC).", "PBEsol relaxation of a film, in VASP, 2 runs (5 atoms): 15 to 101 s each on 16 vCPUs (AMD EPYC).", "r²SCAN relaxation of a film, in VASP (5 atoms): 72 s on 16 vCPUs (AMD EPYC).", "r²SCAN single point of a film, in VASP (5 atoms): 117 s on 16 vCPUs (AMD EPYC).", "r²SCAN bands of a film, in VASP (5 atoms): 323 s on 16 vCPUs (AMD EPYC).", "r²SCAN single point of a bulk crystal, in VASP, 2 runs (2 to 3 atoms): 27 to 85 s each on 16 vCPUs (AMD EPYC).", "PBEsol bands of a film, in VASP (5 atoms): 159 s on 16 vCPUs (AMD EPYC).", "PBEsol single point of a bulk crystal, in VASP, 2 runs (2 to 3 atoms): 9 to 26 s each on 16 vCPUs (AMD EPYC, Intel Xeon).", "RPBE bands of a film, in VASP (5 atoms): 129 s on 16 vCPUs (AMD EPYC).", "RPBE single point of a bulk crystal, in VASP, 2 runs (2 to 3 atoms): 9 to 27 s each on 16 vCPUs (AMD EPYC)."]}